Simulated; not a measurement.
{"formula": "NdCrB4", "space_group": "Pbam", "property": "plasma frequency and Fermi velocity", "method": {"name": "r²SCAN", "program": "Our DFT code and BoltzTraP2 26.3.1", "known_error": "In our tests on 28 metals, its plasma frequencies missed the measured ones by 13% in the median and were mostly too high, most of all in the magnets Fe and FeSn, at 1.7 and 2.6 times the measured."}, "notes": ["BoltzTraP2 interpolated the bands from 976 irreducible k-points. The sums over the Fermi surface are at 300 K, without spin–orbit coupling. The plasma frequency is Drude's, unscreened. All electrons are taken to have one mean free path λ, which isn't calculated. Correlations that make electrons heavier are left out.", "These are the figures of the magnetic order that is given, and can change much with that order.", "The remaining notes are on the crystal's structure and ground state.", "Nd is calculated as trivalent, with its 4f electrons held in the core, so their moment and levels are left out. Its PAW file is pslibrary's, regenerated with an added f projector that was set by agreement with VASP.", "r²SCAN can give a metal moments that are too large, or that the real one lacks, and can choose the wrong order."], "caution": "Some of these results are doubtful; see the notes after them.", "structure": {"cell": {"a": 6.056, "b": 11.718, "c": 3.564}, "sites": [["Nd", "4g", 0.1221, 0.1516, 0], ["Cr", "4g", 0.1245, 0.4179, 0], ["B", "4h", 0.0252, 0.6882, 0.5], ["B", "4h", 0.1113, 0.5452, 0.5], ["B", "4h", 0.1419, 0.9672, 0.5], ["B", "4h", 0.2227, 0.8171, 0.5]], "relaxed_in": "r²SCAN", "starting_structure": "a calculated one from the Materials Project"}, "values": {"plasma_frequency_eV": 1.02, "rms_fermi_velocity_1e5_m_per_s": 2.84, "resistivity_times_mean_free_path_1e-16_ohm_m2": 139, "lowest_plasma_frequency_eV": 0.84, "highest_plasma_frequency_eV": 1.22, "resistivity_times_mean_free_path_along_best_axis_1e-16_ohm_m2": 101, "resistivity_times_mean_free_path_along_worst_axis_1e-16_ohm_m2": 193}, "ground_state": {"method": "r²SCAN", "program": "our DFT code", "energy_above_hull_meV_per_atom": 0, "magnetic_order_without_4f_moments": "antiferromagnetic"}, "notes_on_the_results": {"notes": ["The plasma frequency is 1.22 eV along c, 0.97 along b and 0.84 along a, with a root mean square of 1.02. On their own k-mesh, these sums have 0.052 states per eV and atom at the Fermi level.", "The resistivity times λ is 101 × 10⁻¹⁶ Ω m² along c, 153 along b and 193 along a, with a harmonic mean of 139.", "In this method it has few carriers, whose number rests on a slight overlap of the bands, so these figures are only rough."]}, "run_times": {"this_property": ["Our DFT code, r²SCAN single point with band energies, 8 runs (24 atoms, 360 k-points, spin-polarised): from 61 s (bands at 64 k-points) to 2.1 min (bands at 320 k-points) on 16 vCPUs (AMD EPYC), summing to 13 min.", "BoltzTraP2, band interpolation and Boltzmann transport, 4 runs (24 atoms, 8 bands): from 2 s (64 irreducible k-points) to 7 s (976 irreducible k-points) on 4 vCPUs (AMD EPYC), summing to 16 s.", "Together these used 3.5 vCPU-hours."]}}